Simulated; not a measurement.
{"formula": "Ca6ON2F3", "space_group": "C2/m", "property": "magnetic ground state among collinear orders", "method": {"name": "r²SCAN", "program": "dft", "known_error": "On insulators without a U in our tests, it told rightly whether a magnet has a net moment or is an antiferromagnet in 124 of 135, missed measured ordered moments by 0.4 μB on average, and gave an order to 9 of 22 that really have none. Its competing phases and elements may have used any of our builds. Put on one zero, their energies agreed within 0.13 meV per atom in nine of ten, but about one magnetic run in fifty ended in another state."}, "notes": ["The moments are spins alone, and a site's is that within a sphere whose radius is about 0.4 of its atom's shortest bond.", "A label such as Ca1 counts that element's sites, in the structure's order."], "caution": "Some of these results are doubtful; see the notes after them.", "values": {"magnetic_order": "antiferromagnetic", "kind_of_order_is_decided_in_this_method": true, "net_moment_μB_per_formula_unit": 0.0, "site_moments_μB": {"Ca1": [0.03, -0.03], "Ca2": [0.01, -0.01], "N": [0.01, -0.01], "F2": [0.02, -0.02]}, "list_of_orders": [{"order": "the ground state's order (spins opposed in half of the F2–F2 pairs at 3.03 Å, none of the Ca1–Ca1 pairs at 3.16 Å, all at 4.75 Å and all at 4.82 Å)", "energy_meV_per_magnetic_atom": -6.2}, {"order": "spins opposed in all of the F2–F2 pairs at 3.03 Å, all of the Ca1–Ca1 pairs at 3.16 Å, all at 4.75 Å and none at 4.82 Å", "energy_meV_per_magnetic_atom": -5.2}, {"order": "spins opposed in none of the F2–F2 pairs at 3.03 Å, all of the Ca1–Ca1 pairs at 3.16 Å, all at 4.75 Å and none at 4.82 Å", "energy_meV_per_magnetic_atom": -4.6}, {"order": "parallel spins", "energy_meV_per_magnetic_atom": 0}]}, "structure": {"cell": {"a": 5.962, "b": 10.833, "c": 6.037, "beta": 105.02}, "sites": [["Ca", "4i", 0.2825, 0, 0.7852], ["Ca", "8j", 0.2236, 0.1674, 0.2253], ["O", "2a", 0, 0, 0], ["N", "4g", 0, 0.334, 0], ["F", "2d", 0, 0.5, 0.5], ["F", "4h", 0, 0.2244, 0.5]], "relaxed_in": "r²SCAN", "starting_structure": "a calculated one from the Alexandria database"}, "ground_state": {"method": "r²SCAN", "program": "dft", "energy_above_hull_meV_per_atom": 77}, "notes_on_the_results": {"notes": ["By their coarse meshes of k-points, the list's energies can be several meV off.", "Spins are opposed in half of the F2–F2 pairs at 3.03 Å and in none of the Ca1–Ca1 pairs at 3.16 Å. Each spin is spread over several atoms or lies between them. The spin density's absolute value adds up to 0.91 μB per formula unit, and the moments within atomic spheres, without their signs, to 0.16. The state that counts as parallel spins has a net moment of 1.00 μB per formula unit.", "This is the lowest state found from 20 collinear starts. The list's distances and energies, per magnetic atom, are from rougher runs with fewer k-points, on the structure relaxed from parallel spins. With the full k-points, and relaxed only where that promised a gain, this state lies 6.1 meV per magnetic atom below parallel spins. Relaxing this order promised next to no gain, so its structure is the one to which the parallel start relaxed. Most of the moment lies outside the spheres of the atoms that count as magnetic, so these energies aren't couplings between those atoms' spins. The list leaves out the starts that lost their opposed spins, or that were compared only on other k-points, and some higher states. The atoms that count as magnetic here are 1/3 of the Ca and 2/3 of the F."]}}